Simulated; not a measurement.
{"formula": "LaPdSb", "space_group": "P6_3/mmc", "property": "relaxed structure and formation energy", "method": {"name": "r²SCAN+rVV10", "program": "dft"}, "notes": ["A learned potential took the relaxation's first steps, and DFT finished it. No distortion of lower symmetry was looked for, except any that an order of spins or orbitals brings, so the crystal may be unstable against one.", "The values with spin–orbit coupling rest on a further run, with no atom moved. All the others leave it out.", "The hull is built from a list of measured and predicted phases of these elements, in the same method. Most of those were relaxed by a learned potential and then loosely by DFT, which in a few left the potential's cell as it was.", "In our tests the cohesive energies of 22 transition metals missed by 0.4 eV per atom on average, and a compound carries its elements' errors in proportion.", "The states at the Fermi level are averaged over about 0.1 eV.", "A label such as La1 counts that element's sites, in the structure's order.", "A crystal with this formula and space group has been made, but this one began from another, predicted structure, and needn't have the same arrangement of atoms.", "The formation energy is relative to double hcp La, fcc Pd (ferromagnetic in r²SCAN+rVV10, unlike the real metal; the moments lower that metal by about 10 meV per Pd atom) and rhombohedral Sb."], "values": {"formation_energy_eV_per_atom": -1.258, "energy_above_hull_meV_per_atom": 6, "cohesive_energy_eV_per_atom": 5.08, "band_gap_eV": 0.0, "states_at_fermi_level_per_eV_per_atom": 0.19, "unenhanced_sommerfeld_coefficient_mJ_per_K2_per_mol_of_atoms": 0.44, "density_g_per_cm3": 8.06, "volume_Å3_per_atom": 25.2, "magnetic_order": "none", "formation_energy_with_spin_orbit_eV_per_atom": -1.256, "band_gap_with_spin_orbit_eV": 0.0, "states_at_fermi_level_with_spin_orbit_per_eV_per_atom": 0.19, "dimensions_of_bonding": 3, "is_polar": false, "nearest_neighbours_Å": {"Pd–Sb": 2.66, "La–Pd": 3.3, "La–Sb": 3.32}, "neighbours": {"La1": "6 Sb at 3.32 Å and 6 Pd at 3.43 Å", "La2": "6 Pd at 3.30 Å and 6 Sb at 3.41 Å", "Pd": "3 Sb at 2.66 Å and 6 La (3 at 3.30 and 3 at 3.43 Å)", "Sb": "3 Pd at 2.66 Å and 6 La (3 at 3.32 and 3 at 3.41 Å)"}, "shortest_distances_of_other_pairs_Å": {"Pd–Pd": 3.9}, "lowest_mixture_of_other_formulas": [{"formula": "La3Pd7Sb4", "space_group": "C2/m", "share_of_atoms": 0.448, "formation_energy_eV_per_atom": -0.961, "structure_is_from": "Alexandria"}, {"formula": "LaSb", "space_group": "Fm-3m", "share_of_atoms": 0.402, "formation_energy_eV_per_atom": -1.52, "structure_is_from": "the Materials Project"}, {"formula": "La8Pd24Sb", "space_group": "Pm-3m", "share_of_atoms": 0.151, "formation_energy_eV_per_atom": -0.851, "structure_is_by_analogy": true}], "energy_above_that_mixture_meV_per_atom": -89}, "structure": {"cell": {"a": 4.602, "c": 16.491}, "sites": [["La", "2a", 0, 0, 0], ["La", "2b", 0, 0, 0.25], ["Pd", "4f", "1/3", "2/3", 0.1316], ["Sb", "4f", "1/3", "2/3", 0.6208]], "relaxed_in": "r²SCAN+rVV10", "before_relaxation": {"source": "a calculated one from the Alexandria database", "space_group": "P6_3/mmc", "cell": {"a": 4.637, "c": 16.536}, "sites": [["La", "2a", 0, 0, 0], ["La", "2b", 0, 0, 0.25], ["Pd", "4f", "1/3", "2/3", 0.1315], ["Sb", "4f", "1/3", "2/3", 0.6206]]}}, "notes_on_the_results": {"notes": ["The crystal lies 6 meV per atom above another structure of this formula, one from the Materials Project in space group P6_3/mmc too but with its atoms arranged differently. That structure has a formation energy of −1.263 eV per atom and 25.2 Å³ per atom, and is listed with 6 atoms in its primitive cell. On its own mesh of k-points, that structure's gap is zero in r²SCAN+rVV10.", "No lower state came from starting with parallel spins.", "It has no gap, as the valence and conduction bands overlap, by at least 0.48 eV.", "With spin–orbit coupling it has no gap, as the valence and conduction bands overlap by at least 0.44 eV. Without it there is none, as they overlap by at least 0.48 eV. The two overlaps come from different k-points, so a change in them needn't all be the coupling's."], "on_the_method": {"known_error": "On compounds with a large volume per atom in our tests, it missed measured formation enthalpies by 0.06 eV per atom and volumes by 1.7% on average. Its competing phases and elements may have used any of our builds. Put on one zero, their energies agreed within 0.13 meV per atom in nine of ten, but about one magnetic run in fifty ended in another state."}}, "run_times": {"relaxation_and_ground_state": ["The learned potential PET-MAD, first guess at the structure, which DFT may not use (12 atoms): 15 s on 4 vCPUs (AMD EPYC).", "r²SCAN+rVV10 single point, 3 runs (12 atoms): from 8 s (192 k-points, light settings) to 16 s (363 k-points) on 4 vCPUs (AMD EPYC), summing to 39 s.", "r²SCAN+rVV10 single point, 2 runs (12 atoms, 192 k-points, spin-polarised, light settings): 5 to 7 s each on 16 vCPUs (AMD EPYC).", "r²SCAN+rVV10 relaxation (12 atoms, 192 k-points, 5 steps): 9 s on 16 vCPUs (AMD EPYC).", "r²SCAN+rVV10 single point with band energies, 2 runs (12 atoms, 243 k-points): 11 s (bands at 78 k-points) and 15 s (bands at 226 k-points) on 16 vCPUs (AMD EPYC).", "r²SCAN+rVV10 single point with band energies, 2 runs (12 atoms, 243 k-points): 15 s (bands at 8 k-points) and 17 s (bands at 14 k-points) on 4 vCPUs (AMD EPYC).", "r²SCAN+rVV10 single point with density of states (12 atoms, 98 k-points, 784-point k-mesh for the density of states): 12 s on 16 vCPUs (Intel Xeon).", "r²SCAN+rVV10+SOC single point with density of states (12 atoms, 98 k-points, 784-point k-mesh for the density of states): 28 s on 16 vCPUs (AMD EPYC).", "r²SCAN+rVV10+SOC single point with band energies (12 atoms, 98 k-points, bands at 10 k-points): 14 s on 16 vCPUs (AMD EPYC).", "Together these used 33 vCPU-minutes."]}}